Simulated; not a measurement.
{"material": "amorphous SiO₂/largely crystalline HfO₂ with an oxide layer of 50% In and 50% La, at 10.9×10¹⁴ cations/cm²", "family": "thinner and thicker dipole layers between amorphous silica and largely crystalline hafnia", "design": {"dopant": "In", "codopant": "La", "share": 50, "cations": 12}, "added_cations_1e14_per_cm2": {"In": 5.44, "La": 5.44}, "method": "Learned potentials made this structure. NEP89 quenched the two films, and PET-MAD relaxed them, and then, with every mass set to 25 u, melted the middle of the stack at 5000 K, held it at 3200 K for 4.5 ps, cooled it to 1400 K in 9 ps and then to 100 K, and relaxed it. r²SCAN at 500 eV (PAW, Γ point, dipole correction) then relaxed it for up to 12 steps, towards 0.12 eV/Å. Atoms tagged 0 stayed where the potentials put them, and those tagged 2 moved as one body. The undoped stacks' and crystalline oxides' values were calculated beforehand in the DFT code, with the same PAW files. A threshold shift is the vacuum step of a blank, which is the same stack with a layer of HfO₂, less this stack's. The blank's layer has as many cations as this one. What HSE06 adds to the blank is taken from a blank with eight. No cell was tested for whether bonds still join the silica to the hafnia.", "check_against_measurements": "At this dose the method failed its check. With La, Al and Y, mean shifts from the blank were 0.37 V off, where predicting no shift gives 0.29, though the three came out in the measured order. From the stack with no layer, which wasn't the check's zero, they were 0.20 V off. The measured values were interpolated or scaled from other doses, and the other elements and quantities are unchecked at this one. No measured shift was compared for In. Measured with La alone, in other stacks: −55 mV for each 10¹⁴/cm² (Suarez-Segovia et al., IEEE Electron Device Letters), and −0.35 V from a cap of unknown dose (Sato et al., VLSI Symposium 2008).", "limits": "There is no silicon channel, gate metal or fixed charge, and the layer was put at the interface by hand. The potentials have no explicit long-range electrostatics. PET-MAD's energies favour large dipoles more than r²SCAN's do, so it probably exaggerates differences between layers. The slab's free faces can set its gap. The melt's height is fixed by an assumed volume for each oxide, which the added thickness mostly repeats.", "note": "This is one small glass. Its step scatters from glass to glass by 0.6 to 1.2 V, depending on the layer, so only the mean of many is a prediction. A state's shares are as the DFT code divides it among the atoms, and another division would give other shares.", "zero_of_the_shifts": "The blank only adds HfO₂ to HfO₂, which should shift nothing, yet its vacuum step lies 0.41 ± 0.05 V from that of the stack with no layer, for an unknown cause. So the zero of these shifts is unsure by about that much, and those from the blank were mostly more negative than the measured ones.", "threshold_shift_of_all_cells_V": {"mean": -0.712, "standard_error": 0.066, "cells": 126, "mean_from_the_stack_with_no_layer": -0.309}, "r2SCAN": {"vacuum_step_hafnia_less_silica_eV": -0.219, "slab_gap_eV": 2.301, "highest_filled_state_shares": {"Si": 0.0, "O": 0.95, "Hf": 0.05, "In": 0.0, "La": 0.0}, "lowest_empty_state_shares": {"Si": 0.03, "O": 0.54, "Hf": 0.02, "In": 0.36, "La": 0.06}, "threshold_shift_V": -0.423, "largest_force_left_eV_per_angstrom": 0.096, "dopants": {"In": {"effective_coordination_number": 5.0, "oxygen_bond_angstrom": 2.144, "share_of_its_oxygens_on_Si": 0.19, "share_of_its_oxygens_on_Hf": 0.62}, "La": {"effective_coordination_number": 5.46, "oxygen_bond_angstrom": 2.446, "share_of_its_oxygens_on_Si": 0.38, "share_of_its_oxygens_on_Hf": 0.38}}, "Si_O_Si_bridges": 42, "oxygens_on_one_Si": 12, "O_O_bonds": 0}, "structure_from_the_learned_potentials": {"cell_angstrom": [10.5, 10.5, 31.0], "elements": "Si Si O O Si O Si O Si Si O O O O O O Si O O Si O O Si O O O O O Si O O O O Si O O Si Si O O Si O Si Si O O Si Si O O O O O O Si O O O O O O O Si O O Si O Si Si O O Si O O O O O O Hf O Hf O O O Hf O O O O O O O Hf O O Hf O O O Hf O Hf Hf Hf Hf O Hf O Hf Hf O Hf O O O O O Hf O O Hf Hf O O Hf Hf O O O O O O O O O Hf Hf O O O Hf O Hf Hf O O O O O O O In O La In In O O O O O O La O In In La La O O In La O La", "tags": "010100001110000111011110010011111110011000011100010101100011100111101110222111122111211111221222111121221221211221212112212121111211122211211112111111111111111111111111111111", "positions_angstrom": [[4.026, 0.804, 6.191], [9.259, 5.333, 10.677], [7.85, 9.579, 5.345], [8.156, 6.259, 9.931], [6.425, 9.243, 6.103], [7.815, 1.216, 8.559], [9.622, 6.257, 6.02], [5.628, 2.714, 8.838], [6.105, 4.785, 13.791], [2.832, 2.529, 10.966], [0.004, 6.028, 11.542], [0.784, 2.546, 5.5], [5.471, 4.987, 5.551], [0.204, 5.222, 5.32], [9.85, 6.064, 7.639], [6.1, 7.824, 9.842], [6.582, 1.618, 9.595], [0.364, 0.389, 11.314], [6.724, 6.075, 7.612], [6.667, 6.392, 9.234], [10.075, 4.442, 9.603], [3.566, 3.83, 10.281], [7.967, 3.014, 12.14], [9.876, 7.841, 5.673], [8.093, 5.905, 5.511], [1.9, 9.787, 9.429], [2.8, 4.302, 5.439], [1.184, 4.244, 7.513], [3.254, 1.025, 16.919], [5.883, 0.174, 10.074], [1.434, 6.293, 9.334], [2.347, 1.768, 9.602], [4.155, 1.428, 15.578], [4.718, 4.054, 9.154], [5.67, 5.224, 9.758], [3.598, 0.368, 7.724], [8.024, 10.09, 8.468], [1.345, 6.794, 10.873], [6.916, 3.379, 13.329], [4.524, 2.376, 6.035], [1.084, 0.961, 5.803], [5.212, 10.276, 5.719], [9.383, 9.387, 5.915], [6.627, 9.23, 10.535], [1.38, 2.838, 11.779], [3.766, 1.919, 12.125], [1.238, 4.073, 5.901], [2.177, 0.593, 8.513], [4.113, 4.438, 7.692], [6.066, 9.426, 15.159], [6.049, 7.687, 5.704], [7.14, 6.016, 14.042], [2.629, 0.649, 5.322], [8.14, 9.432, 9.936], [0.344, 1.663, 12.332], [6.734, 9.429, 7.705], [9.28, 9.691, 7.52], [1.032, 0.646, 7.391], [7.176, 2.294, 10.941], [2.75, 6.543, 11.608], [0.785, 8.28, 11.126], [10.432, 10.447, 5.222], [4.257, 4.004, 6.134], [7.17, 3.291, 17.375], [3.649, 1.957, 18.206], [1.49, 9.738, 10.995], [3.105, 8.177, 19.429], [0.467, 5.274, 8.533], [3.792, 6.504, 12.931], [4.873, 5.23, 12.763], [2.68, 9.77, 12.052], [6.55, 6.152, 6.018], [5.372, 9.792, 24.966], [7.838, 8.372, 23.624], [2.823, 9.915, 25.08], [0.818, 4.424, 14.707], [10.045, 3.374, 17.101], [0.056, 1.252, 23.048], [2.528, 2.95, 19.664], [10.346, 9.943, 25.123], [9.674, 1.368, 24.77], [7.272, 6.684, 17.455], [0.061, 8.203, 23.036], [1.158, 4.535, 19.396], [9.441, 4.706, 24.637], [8.812, 4.891, 19.209], [9.215, 3.016, 20.967], [4.127, 7.268, 16.974], [9.891, 6.143, 16.319], [0.104, 4.81, 22.954], [2.934, 6.573, 25.007], [7.862, 4.52, 23.453], [5.139, 4.759, 21.028], [0.438, 3.032, 24.916], [8.307, 6.398, 25.098], [6.594, 9.977, 23.397], [1.116, 8.576, 15.795], [7.208, 9.814, 17.575], [5.3, 4.868, 23.055], [7.636, 3.081, 19.578], [5.402, 1.316, 23.161], [4.619, 8.55, 20.825], [4.077, 8.255, 24.518], [1.767, 3.028, 23.391], [10.406, 1.524, 17.55], [2.59, 8.282, 23.104], [1.479, 9.978, 23.473], [1.077, 1.53, 19.235], [4.129, 1.068, 24.77], [10.411, 1.242, 20.906], [8.972, 1.363, 19.032], [9.499, 8.047, 24.675], [0.247, 6.458, 24.979], [6.438, 10.14, 21.388], [2.668, 4.82, 23.163], [6.501, 3.095, 21.216], [5.655, 1.759, 25.778], [7.573, 6.589, 19.761], [9.174, 10.106, 21.027], [8.525, 2.978, 25.479], [6.803, 6.347, 23.58], [10.233, 4.792, 20.868], [7.913, 0.888, 24.049], [1.292, 2.906, 21.385], [4.197, 4.956, 24.672], [2.354, 8.435, 17.506], [1.207, 6.596, 21.209], [3.94, 10.42, 20.726], [6.649, 6.32, 21.512], [3.353, 3.032, 24.841], [3.926, 2.932, 21.12], [5.22, 8.373, 22.828], [4.034, 6.516, 21.093], [5.426, 6.784, 24.954], [2.607, 1.164, 23.249], [1.561, 6.482, 23.409], [10.37, 8.461, 20.681], [6.325, 1.402, 19.25], [5.885, 4.311, 25.458], [6.306, 4.878, 19.36], [5.22, 1.357, 21.043], [9.256, 6.588, 21.029], [2.507, 6.273, 19.742], [6.714, 2.825, 24.539], [3.745, 9.978, 17.224], [9.288, 2.145, 12.511], [8.49, 4.48, 11.76], [0.89, 1.165, 13.772], [2.919, 4.024, 16.572], [1.111, 10.012, 21.411], [3.71, 4.671, 19.342], [5.747, 8.419, 17.163], [1.826, 6.506, 17.807], [0.406, 6.499, 14.151], [0.08, 10.069, 14.728], [7.035, 8.101, 13.861], [5.319, 4.256, 15.095], [1.661, 1.029, 16.592], [8.708, 8.263, 19.335], [6.587, 9.274, 12.142], [4.607, 7.852, 13.201], [0.62, 8.804, 18.718], [9.297, 8.377, 17.077], [9.152, 8.46, 14.359], [1.054, 4.807, 16.857], [8.434, 4.888, 17.027], [4.901, 5.024, 17.247], [4.458, 10.27, 13.235], [9.423, 0.301, 16.303], [2.77, 6.043, 14.092], [7.594, 10.098, 19.622], [6.411, 1.22, 16.646], [6.028, 8.161, 19.462], [2.917, 3.527, 14.345]]}, "structure_after_r2SCAN": {"cell_angstrom": [10.5, 10.5, 31.0], "elements": "Si Si O O Si O Si O Si Si O O O O O O Si O O Si O O Si O O O O O Si O O O O Si O O Si Si O O Si O Si Si O O Si Si O O O O O O Si O O O O O O O Si O O Si O Si Si O O Si O O O O O O Hf O Hf O O O Hf O O O O O O O Hf O O Hf O O O Hf O Hf Hf Hf Hf O Hf O Hf Hf O Hf O O O O O Hf O O Hf Hf O O Hf Hf O O O O O O O O O Hf Hf O O O Hf O Hf Hf O O O O O O O In O La In In O O O O O O La O In In La La O O In La O La", "tags": "010100001110000111011110010011111110011000011100010101100011100111101110222111122111211111221222111121221221211221212112212121111211122211211112111111111111111111111111111111", "positions_angstrom": [[4.026, 0.804, 6.191], [9.179, 5.323, 10.639], [7.85, 9.579, 5.345], [8.104, 6.279, 9.905], [6.425, 9.243, 6.103], [7.815, 1.216, 8.559], [9.622, 6.257, 6.02], [5.628, 2.714, 8.838], [5.788, 4.649, 13.758], [2.718, 2.521, 10.901], [-0.096, 6.034, 11.504], [0.784, 2.546, 5.5], [5.471, 4.987, 5.551], [0.204, 5.222, 5.32], [9.85, 6.064, 7.639], [6.022, 7.822, 9.766], [6.553, 1.6, 9.568], [0.195, 0.433, 11.155], [6.724, 6.075, 7.612], [6.615, 6.392, 9.218], [10.034, 4.443, 9.582], [3.532, 3.802, 10.272], [7.83, 3.04, 12.118], [9.876, 7.841, 5.673], [8.093, 5.905, 5.511], [1.971, 9.828, 9.492], [2.8, 4.302, 5.439], [1.184, 4.244, 7.513], [2.723, 0.83, 16.798], [5.817, 0.174, 9.983], [1.429, 6.279, 9.319], [2.235, 1.846, 9.504], [3.636, 1.256, 15.471], [4.699, 4.035, 9.158], [5.637, 5.216, 9.753], [3.598, 0.368, 7.724], [8.024, 10.09, 8.468], [1.209, 6.835, 10.824], [6.738, 3.348, 13.278], [4.524, 2.376, 6.035], [1.084, 0.961, 5.803], [5.212, 10.276, 5.719], [9.383, 9.387, 5.915], [6.519, 9.229, 10.475], [1.258, 2.824, 11.722], [3.584, 1.79, 12.032], [1.238, 4.073, 5.901], [2.177, 0.593, 8.513], [4.113, 4.438, 7.692], [5.691, 9.4, 14.999], [6.049, 7.687, 5.704], [6.765, 5.887, 14.162], [2.629, 0.649, 5.322], [8.065, 9.432, 9.942], [0.178, 1.655, 12.237], [6.734, 9.429, 7.705], [9.28, 9.691, 7.52], [1.032, 0.646, 7.391], [7.091, 2.276, 10.923], [2.597, 6.646, 11.581], [0.535, 8.291, 10.888], [10.432, 10.447, 5.222], [4.257, 4.004, 6.134], [6.614, 3.163, 17.214], [3.031, 1.742, 18.115], [1.287, 9.725, 10.962], [2.543, 7.99, 19.227], [0.467, 5.274, 8.533], [3.578, 6.394, 12.906], [4.658, 5.145, 12.654], [2.277, 9.632, 12.204], [6.55, 6.152, 6.018], [4.664, 9.61, 24.77], [7.13, 8.191, 23.427], [2.115, 9.734, 24.883], [0.402, 4.331, 14.555], [9.464, 3.202, 16.848], [-0.645, 1.09, 22.844], [1.894, 2.791, 19.484], [9.638, 9.762, 24.926], [8.966, 1.187, 24.573], [6.701, 6.532, 17.276], [-0.649, 8.011, 22.831], [0.522, 4.387, 19.154], [8.733, 4.525, 24.44], [8.199, 4.724, 19.007], [8.557, 2.838, 20.752], [3.623, 7.167, 16.692], [9.391, 6.001, 16.184], [-0.601, 4.63, 22.754], [2.226, 6.391, 24.81], [7.154, 4.339, 23.256], [4.49, 4.582, 20.835], [-0.27, 2.85, 24.719], [7.599, 6.217, 24.901], [5.886, 9.795, 23.2], [0.672, 8.426, 15.604], [6.706, 9.658, 17.402], [4.604, 4.683, 22.857], [6.997, 2.921, 19.38], [4.694, 1.135, 22.964], [4.009, 8.37, 20.633], [3.369, 8.073, 24.321], [1.059, 2.846, 23.194], [9.821, 1.378, 17.367], [1.882, 8.1, 22.907], [0.771, 9.797, 23.276], [0.452, 1.363, 19.057], [3.421, 0.887, 24.574], [9.758, 1.072, 20.704], [8.358, 1.202, 18.787], [8.791, 7.866, 24.478], [-0.461, 6.277, 24.782], [5.768, 9.96, 21.19], [1.96, 4.639, 22.966], [5.833, 2.923, 21.006], [4.947, 1.578, 25.581], [6.95, 6.419, 19.572], [8.525, 9.95, 20.827], [7.817, 2.797, 25.282], [6.095, 6.166, 23.383], [9.591, 4.61, 20.657], [7.205, 0.707, 23.852], [0.61, 2.775, 21.174], [3.489, 4.774, 24.475], [1.857, 8.255, 17.315], [0.536, 6.41, 21.002], [3.288, 10.223, 20.542], [5.973, 6.162, 21.309], [2.646, 2.851, 24.644], [3.259, 2.745, 20.948], [4.527, 8.194, 22.641], [3.369, 6.345, 20.921], [4.718, 6.603, 24.757], [1.899, 0.982, 23.052], [0.853, 6.301, 23.212], [9.725, 8.264, 20.504], [5.722, 1.228, 19.057], [5.178, 4.13, 25.261], [5.672, 4.728, 19.163], [4.552, 1.176, 20.827], [8.588, 6.393, 20.861], [1.88, 6.117, 19.564], [6.007, 2.644, 24.342], [3.259, 9.797, 17.089], [9.152, 2.175, 12.466], [8.362, 4.502, 11.719], [0.664, 1.096, 13.672], [2.391, 3.783, 16.462], [0.44, 9.83, 21.214], [3.082, 4.505, 19.18], [5.224, 8.313, 16.977], [1.416, 6.298, 17.549], [0.091, 6.438, 14.096], [-0.268, 10.014, 14.607], [6.678, 7.976, 13.766], [4.911, 4.024, 14.964], [1.124, 0.775, 16.461], [8.105, 8.089, 19.163], [6.35, 9.225, 12.064], [4.433, 7.712, 13.231], [0.052, 8.508, 18.53], [8.767, 8.218, 16.901], [8.779, 8.355, 14.205], [0.51, 4.604, 16.724], [7.864, 4.762, 16.795], [4.303, 4.94, 17.08], [4.172, 10.174, 13.202], [8.908, 0.154, 16.077], [2.513, 5.872, 13.995], [6.963, 9.92, 19.45], [5.963, 1.085, 16.463], [5.428, 8.011, 19.258], [2.492, 3.346, 14.244]]}, "run_times": ["melt and quench of 2 cells with the learned potential PET-MAD, 64 runs (174 atoms): 2,218 to 4,965 s each on 4 vCPUs (AMD EPYC, Intel Xeon).", "r²SCAN relaxation, 128 runs (174 atoms): 149 to 1,180 s each on 16 vCPUs (AMD EPYC, Intel Xeon).", "HSE06 single point, 4 runs (174 atoms): 470 to 795 s each on 16 vCPUs (AMD EPYC, Intel Xeon)."]}